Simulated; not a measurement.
{"formula": "Hf3TcRu2", "space_group": "P4/mmm", "property": "electric field gradients and quadrupole couplings", "method": {"name": "r²SCAN", "program": "our DFT code", "known_error": "In our tests on 74 crystals, 83 quadrupole couplings of various elements lay typically 10% from the measured ones, and within 25% four times in five, though small ones can be far off."}, "notes": ["The gradients are for atoms at rest. Vzz is the tensor's principal value of largest size. A coupling is the size of eQVzz/h, for the isotope's tabulated quadrupole moment Q (Stone, IAEA, INDC(NDS)-0833, 2021). A site's number counts its element's sites in the structure's order.", "Spin–orbit coupling is left out, which can move the gradients at and beside Hf. In our tests it moved some heavy elements' by next to nothing, and Bi's in Bi₂Se₃ by over half."], "caution": "Some of these results are doubtful; see the notes after them.", "structure": {"cell": {"a": 3.233, "c": 9.722}, "sites": [["Hf", "1a", 0, 0, 0], ["Hf", "2g", 0, 0, 0.3348], ["Tc", "1d", 0.5, 0.5, 0.5], ["Ru", "2h", 0.5, 0.5, 0.1641]], "relaxed_in": "r²SCAN", "starting_structure": "a calculated one from the Open Quantum Materials Database"}, "values": {"sites": {"Hf1": {"Vzz_1e21_V_per_m2": 1.22, "asymmetry": 0.0, "Vzz_axis": "along c", "isotope": "177Hf", "quadrupole_coupling_size_MHz": 99.5, "highest_NQR_line_MHz": 21.3}, "Hf2": {"Vzz_1e21_V_per_m2": -0.56, "asymmetry": 0.0, "Vzz_axis": "along c", "isotope": "177Hf", "quadrupole_coupling_size_MHz": 45.3, "highest_NQR_line_MHz": 9.71}, "Tc": {"Vzz_1e21_V_per_m2": 3.35, "asymmetry": 0.0, "isotope": "99Tc", "quadrupole_coupling_size_MHz": 10.4, "highest_NQR_line_MHz": 1.74}, "Ru": {"Vzz_1e21_V_per_m2": -1.97, "asymmetry": 0.0, "isotope": "101Ru", "quadrupole_coupling_size_MHz": 21.9, "highest_NQR_line_MHz": 6.56}}}, "ground_state": {"method": "r²SCAN", "program": "our DFT code", "energy_above_hull_meV_per_atom": 2, "magnetic_order": "none"}, "repeats": [{"of": "a calculation of field gradients", "report": ["Electric field gradients at Hf, by VASP in r²SCAN, for the crystal at rest. Vzz is the tensor's principal value of largest size, in 10²¹ V/m², and η its asymmetry. C_Q is the size of eQVzz/h, for ¹⁷⁷Hf, which has spin 7/2 and Q = +3370 mb. Every atom is held where it was in our DFT code's calculation of the field gradients.", "Hf1: Vzz = +1.24 along c and η = 0, so ¹⁷⁷Hf has C_Q = 101 MHz and its highest NQR line at 21.7 MHz. A coarser mesh of k-points changes it by 12%.", "Hf2: Vzz = −0.65 along c and η = 0, so ¹⁷⁷Hf has C_Q = 52.9 MHz and its highest NQR line at 11.3 MHz. A coarser mesh of k-points changes it by 6%.", "Of these sites Hf1 counts, since its gradient is the largest.", "Vzz at other sites: Tc +3.40, Ru −2.06.", "Spin–orbit coupling is left out, which can move the gradients at and beside Hf.", "In our tests in r²SCAN, gradients of over 10²¹ V/m² differed between the two codes by 2.5% in the median, and by 14% or more at one site in ten.", "The number of sites follows from the structure, which the repeat holds, so it isn't checked."]}], "notes_on_the_results": {"notes": ["At Hf1, a coarser mesh of k-points changes the gradient by 11%.", "At Hf2, a coarser mesh of k-points changes the gradient by 6%.", "At Tc and Ru, a coarser mesh of k-points may change the gradient by up to a quarter, or by 0.04 × 10²¹ V/m² where it is small."]}, "run_times": {"this_property": ["Our DFT code, r²SCAN single point with electric field gradients (6 atoms, 3,888 k-points): 23 s on 16 vCPUs (Intel Xeon).", "Our DFT code, r²SCAN single point with electric field gradients (6 atoms, 1,800 k-points): 53 s on 4 vCPUs (Intel Xeon).", "Together these used 9.7 vCPU-minutes."]}}